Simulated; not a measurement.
{"formula": "Ba3Au2Ga4", "space_group": "C2/m", "property": "plasma frequency and Fermi velocity", "method": {"name": "r²SCAN", "program": "The DFT code and BoltzTraP2 26.3.1", "known_error": "In our tests on 28 metals, its plasma frequencies missed the measured ones by 13% in the median and were mostly too high, most of all in the magnets Fe and FeSn, at 1.7 and 2.6 times the measured."}, "notes": ["BoltzTraP2 interpolated the bands from 1643 irreducible k-points. The sums over the Fermi surface are at 300 K, without spin–orbit coupling. The plasma frequency is Drude's, unscreened. All electrons are taken to have one mean free path λ, which isn't calculated. Correlations that make electrons heavier are left out."], "structure": {"cell": {"a": 12.605, "b": 4.405, "c": 9.34, "beta": 95.91}, "sites": [["Ba", "2a", 0, 0, 0], ["Ba", "4i", 0.3254, 0, 0.3313], ["Au", "4i", 0.3914, 0, 0.7266], ["Ga", "4i", 0.0501, 0, 0.3917], ["Ga", "4i", 0.2773, 0, 0.9493]], "relaxed_in": "r²SCAN", "starting_structure": "a calculated one from the Alexandria database"}, "values": {"plasma_frequency_eV": 3.24, "rms_fermi_velocity_1e5_m_per_s": 4.78, "resistivity_times_mean_free_path_1e-16_ohm_m2": 24.7, "lowest_plasma_frequency_eV": 1.53, "highest_plasma_frequency_eV": 3.86, "resistivity_times_mean_free_path_along_best_axis_1e-16_ohm_m2": 17.0, "resistivity_times_mean_free_path_along_worst_axis_1e-16_ohm_m2": 73.6}, "ground_state": {"method": "r²SCAN", "program": "dft", "energy_above_hull_meV_per_atom": 52, "magnetic_order": "none"}, "notes_on_the_results": {"notes": ["The plasma frequency is 3.86 eV along b, 3.77 at 16° from [10−1] and 1.53 along [101], with a root mean square of 3.24. On their own k-mesh, these sums have 0.50 states per eV and atom at the Fermi level.", "The resistivity times λ is 17.0 × 10⁻¹⁶ Ω m² along b, 20.4 at 12° from [10−1] and 73.6 at 5° from [101], with a harmonic mean of 24.7."]}, "run_times": {"this_property": ["r²SCAN single point with band energies, 7 runs (9 atoms, 200 k-points): from 13 s (bands at 104 k-points) to 2.8 min (bands at 1,643 k-points) on 16 vCPUs, summing to 6.2 min.", "BoltzTraP2, band interpolation and Boltzmann transport, 4 runs (9 atoms, 6 bands): from 3 s (216 irreducible k-points) to 12 s (1,643 irreducible k-points) on 4 vCPUs (Intel Xeon), summing to 24 s.", "Together these used 1.7 vCPU-hours."]}}